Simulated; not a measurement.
{"formula": "MgPd3As2", "space_group": "C2/m", "property": "relaxed structure and formation energy", "method": {"name": "r²SCAN", "program": "dft", "known_error": "On compounds other than oxides and halides in our tests, it missed measured formation enthalpies by 0.06 eV per atom and volumes by 1.6% on average. Its competing phases and elements may have used any of our builds. Put on one zero, their energies agreed within 0.13 meV per atom in nine of ten, but about one magnetic run in fifty ended in another state."}, "notes": ["A learned potential took the relaxation's first steps, and DFT finished it. No distortion of lower symmetry was looked for, except any that an order of spins or orbitals brings, so the crystal may be unstable against one.", "The hull is built from a list of measured and predicted phases of these elements, in the same method. Most of those were relaxed by a learned potential and then loosely by DFT, which in a few left the potential's cell as it was.", "In our tests the cohesive energies of 22 transition metals missed by 0.4 eV per atom on average, and a compound carries its elements' errors in proportion.", "The states at the Fermi level are averaged over about 0.1 eV.", "A label such as Mg1 counts that element's sites, in the structure's order.", "The formation energy is relative to hcp Mg, fcc Pd (ferromagnetic in r²SCAN, unlike the real metal; the moments lower that metal by about 10 meV per Pd atom) and black As (not its usual form).", "Our list of phases has no other structure of this formula, so none was compared."], "values": {"formation_energy_eV_per_atom": -0.458, "energy_above_hull_meV_per_atom": 63, "cohesive_energy_eV_per_atom": 3.75, "band_gap_eV": 0.0, "states_at_fermi_level_per_eV_per_atom": 0.32, "unenhanced_sommerfeld_coefficient_mJ_per_K2_per_mol_of_atoms": 0.75, "density_g_per_cm3": 7.97, "volume_Å3_per_atom": 17.13, "magnetic_order": "none", "dimensions_of_bonding": 3, "is_polar": false, "nearest_neighbours_Å": {"Pd–As": 2.4, "Mg–Pd": 2.79, "Mg–As": 2.93}, "neighbours": {"Mg1": "6 Pd (4 at 2.79 and 2 at 3.05 Å) and 6 As (2 at 3.10 and 4 at 3.25 Å)", "Mg2": "6 As (2 at 2.93, 2 at 3.09 and 2 at 3.15 Å) and 4 Pd (2 at 2.97 and 2 at 3.03 Å) [MgAs₆ trigonal prism]", "Pd1": "4 As (2 at 2.46 and 2 at 2.61 Å) and 4 Pd at 2.90 Å", "Pd2": "4 As (2 at 2.48 and 2 at 2.58 Å), 5 Pd (2 at 2.77, 2 at 2.90 and 1 at 2.91 Å) and 1 Mg at 3.05 Å", "Pd3": "4 As (1 at 2.40, 1 at 2.44 and 2 at 2.68 Å), 5 Pd (1 at 2.91, 2 at 2.97 and 2 at 3.16 Å) and 2 Mg at 2.97 Å", "Pd4": "4 As (1 at 2.46, 1 at 2.48 and 2 at 2.57 Å), 3 Pd (1 at 2.85 and 2 at 2.90 Å) and 2 Mg at 3.03 Å [PdAs₄ tetrahedron, angles 96 to 118°]", "Pd5": "4 As (2 at 2.52 and 2 at 2.79 Å), 5 Pd (2 at 2.77, 1 at 2.85 and 2 at 3.16 Å) and 2 Mg at 2.79 Å", "As1": "6 Pd at 2.44 to 2.57 Å and 3 Mg (1 at 3.10 and 2 at 3.15 Å)", "As2": "7 Pd at 2.40 to 2.79 Å and 2 Mg at 3.09 Å", "As3": "5 Pd at 2.46 to 2.79 Å and 4 Mg (2 at 2.93 and 2 at 3.25 Å)"}, "shortest_distances_of_other_pairs_Å": {"Mg–Mg": 3.82}, "lowest_mixture_of_other_formulas": [{"formula": "Mg2Pd5As", "space_group": "Pbam", "share_of_atoms": 0.571, "formation_energy_eV_per_atom": -0.615, "structure_is_from": "Alexandria"}, {"formula": "PdAs2", "space_group": "Pa-3", "share_of_atoms": 0.357, "formation_energy_eV_per_atom": -0.345, "structure_is_from": "the Materials Project"}, {"formula": "MgPdAs", "space_group": "I4/mmm", "share_of_atoms": 0.071, "formation_energy_eV_per_atom": -0.636, "structure_is_from": "our own calculations"}], "energy_above_that_mixture_meV_per_atom": 63}, "structure": {"cell": {"a": 16.867, "b": 3.815, "c": 10.013, "beta": 106.88}, "sites": [["Mg", "2a", 0, 0, 0], ["Mg", "4i", 0.1644, 0, 0.7094], ["Pd", "2d", 0, 0.5, 0.5], ["Pd", "4i", 0.0467, 0, 0.3178], ["Pd", "4i", 0.2265, 0, 0.3812], ["Pd", "4i", 0.3172, 0, 0.0478], ["Pd", "4i", 0.3967, 0, 0.8326], ["As", "4i", 0.1912, 0, 0.1273], ["As", "4i", 0.3634, 0, 0.5424], ["As", "4i", 0.452, 0, 0.2277]], "relaxed_in": "r²SCAN", "before_relaxation": {"source": "a calculated one from the Alexandria database", "space_group": "C2/m", "cell": {"a": 17.03, "b": 3.867, "c": 10.021, "beta": 106.49}, "sites": [["Mg", "2a", 0, 0, 0], ["Mg", "4i", 0.1697, 0, 0.715], ["Pd", "2d", 0, 0.5, 0.5], ["Pd", "4i", 0.0452, 0, 0.3194], ["Pd", "4i", 0.2257, 0, 0.382], ["Pd", "4i", 0.3165, 0, 0.0486], ["Pd", "4i", 0.3986, 0, 0.8331], ["As", "4i", 0.1886, 0, 0.1253], ["As", "4i", 0.3632, 0, 0.5433], ["As", "4i", 0.4515, 0, 0.2275]]}}, "notes_on_the_results": {"notes": ["Through its 6 As, Mg1 shares edges with 4 Mg and 10 Pd, and corners with 8 Mg (Mg–As–Mg 140 to 148°) and 12 Pd. Through its 6 As, Mg2 shares faces with 2 Mg, edges with 1 Mg and 11 Pd, and corners with 4 Mg (Mg–As–Mg 140 to 148°) and 14 Pd. Through its 4 As, each Pd shares edges with 3 to 5 Mg and 3 to 7 Pd, and corners with 3 to 6 Mg and 6 to 13 Pd (Pd–As–Pd 91 to 139°).", "No lower state came from starting with parallel spins."]}, "run_times": {"relaxation_and_ground_state": ["The learned potential PET-MAD, first guess at the structure, which DFT may not use (18 atoms): 9 s on 4 vCPUs (AMD EPYC).", "r²SCAN single point (18 atoms, 36 k-points, spin-polarised): 44 s on 4 vCPUs (Intel Xeon).", "r²SCAN single point, 4 runs (18 atoms): from 15 s (120 k-points, light settings) to 55 s (375 k-points) on 16 vCPUs (Intel Xeon), summing to 1.8 min.", "r²SCAN relaxation (18 atoms, 144 k-points, 9 steps): 65 s on 16 vCPUs (Intel Xeon).", "r²SCAN single point with band energies (18 atoms, 160 k-points, bands at 241 k-points): 57 s on 16 vCPUs (Intel Xeon).", "Together these used 65 vCPU-minutes."]}}